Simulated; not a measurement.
{"formula": "Ce2Cu5Zn2", "space_group": "R-3m", "property": "a calculation that gave no result", "of": {"calculation": "small strains"}, "method": {"name": "small strains, for the crystal as relaxed in r²SCAN", "program": "The DFT code for the ground state"}, "notes": ["The remaining notes are on the crystal's structure and ground state.", "r²SCAN leaves the 4f electron of trivalent Ce at the Fermi level, which can make an insulator a metal. A partly filled 4f shell has several states in r²SCAN, and a calculation can end in one that is up to 0.1 eV per atom above the lowest.", "r²SCAN can give a metal moments that are too large, or that the real one lacks, and can choose the wrong order."], "caution": "The crystal's structure or ground state is in some doubt; see the notes after the results.", "structure": {"cell": {"a": 5.217, "c": 37.738}, "sites": [["Ce", "6c", 0, 0, 0.3475], ["Ce", "6c", 0, 0, 0.4452], ["Cu", "6c", 0, 0, 0.1119], ["Cu", "6c", 0, 0, 0.2228], ["Cu", "18h", 0.1649, 0.8351, 0.9421], ["Zn", "3a", 0, 0, 0], ["Zn", "9d", 0.5, 0, 0.5]], "relaxed_in": "r²SCAN", "starting_structure": "a calculated one from the Materials Project"}, "ground_state": {"method": "r²SCAN", "program": "dft", "energy_above_hull_meV_per_atom": 32, "magnetic_order": "ferrimagnetic", "kind_of_order_is_decided_in_this_method": false}, "notes_on_the_results": {"notes": ["A strained cell's calculation didn't finish.", "The remaining notes are on the crystal's structure and ground state.", "The magnetic order is undecided, since the lowest states are too close to rank with confidence.", "The magnetic order is in doubt, since the runs that ranked the orders may have filled the orbitals differently.", "A distortion to a lower symmetry strains the crystal by up to 0.3% and shifts atoms by up to 0.02 Å, which is averaged out in the structure that is given."]}, "run_times": {"this_calculation": ["r²SCAN single point, with its SCF unconverged (36 atoms, 196 k-points, spin-polarised): 2.2 h on 16 vCPUs (Intel Xeon).", "r²SCAN single point (36 atoms, 196 k-points, spin-polarised): 3.0 h on 32 vCPUs (Intel Xeon).", "r²SCAN relaxation, with its SCF unconverged (36 atoms, 196 k-points, spin-polarised): 1.7 h on 16 vCPUs (Intel Xeon).", "r²SCAN relaxation (36 atoms, 196 k-points, spin-polarised, 4 steps): 4.6 h on 32 vCPUs (Intel Xeon).", "r²SCAN relaxation in a fixed cell for the elastic constants, with its SCF unconverged, 4 runs (36 atoms, 405 k-points, spin-polarised): 69 min to 2.4 h each on 32 vCPUs (Intel Xeon), summing to 7.1 h.", "r²SCAN relaxation in a fixed cell for the elastic constants, 2 runs (36 atoms, 405 k-points, spin-polarised, 5 steps): 3.6 to 3.7 h each on 32 vCPUs (Intel Xeon).", "r²SCAN relaxation in a fixed cell for the elastic constants, unfinished (36 atoms, 405 k-points, spin-polarised): 5.0 h on 32 vCPUs (Intel Xeon).", "Together these used 930 vCPU-hours."]}}